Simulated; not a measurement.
{"material": "amorphous Sn₅₆In₃₉Si₅ oxide", "nominal_atomic_percent": {"In": 13.9, "O": 64.35, "Si": 1.78, "Sn": 19.96}, "how_its_cells_were_made": "The learned potential PET-MAD-S 1.6 cooled 6 melts of about 100 atoms (starting temperature 3300 to 3900 K) at 73 to 86 K/ps, with its pressure corrected to DFT's, to 45% of their starting temperature, and then to 300 K in a few ps. VASP, in r²SCAN+rVV10 without spin, then relaxed each glass's atoms and volume at 0 K. Springs kept the hot anions from pairing. So fast a quench leaves more disorder than a real glass has, and the composition may really crystallise or unmix.", "cell": "Number 1 of 6. One cell's values scatter about the glass's.", "atoms_in_the_cell": {"In": 14, "O": 65, "Si": 2, "Sn": 20}, "structure": {"method": "A learned potential's quench, last relaxed in r²SCAN+rVV10 by our DFT code.", "cubic_cell_side_angstrom": 10.851, "positions_angstrom": {"In": [[7.93, 1.01, 0.22], [4.78, 6.76, 3.11], [8.98, 3.33, 3.0], [0.8, 4.1, 8.93], [8.84, 9.65, 5.77], [0.47, 7.06, 6.61], [5.5, 7.83, 6.26], [4.69, 3.04, 3.78], [4.1, 5.23, 9.18], [9.7, 8.91, 0.54], [4.34, 2.08, 8.34], [2.61, 8.76, 0.87], [9.97, 4.17, 6.25], [3.15, 4.91, 6.05]], "O": [[10.45, 0.06, 10.73], [4.49, 9.6, 0.18], [8.21, 5.16, 9.15], [5.4, 10.69, 2.46], [1.92, 5.05, 1.54], [0.38, 7.42, 4.22], [8.03, 4.32, 1.42], [10.65, 9.61, 2.32], [8.33, 10.69, 9.15], [6.51, 5.95, 0.11], [6.3, 2.18, 1.11], [10.19, 2.83, 4.63], [1.18, 2.51, 10.26], [2.82, 9.13, 2.92], [3.05, 3.82, 7.98], [0.9, 7.43, 0.87], [5.85, 3.76, 8.95], [2.68, 9.93, 5.27], [5.41, 8.96, 4.45], [8.61, 0.87, 6.47], [4.89, 1.21, 4.79], [6.77, 8.42, 9.54], [2.86, 0.48, 8.15], [0.94, 2.62, 2.15], [3.7, 6.63, 7.16], [0.25, 0.17, 8.22], [10.49, 2.81, 7.75], [1.63, 8.64, 7.18], [7.93, 9.97, 1.21], [10.6, 5.1, 10.84], [1.98, 5.68, 9.82], [9.22, 1.62, 1.84], [3.76, 2.01, 2.14], [10.42, 5.13, 3.0], [0.01, 10.01, 5.49], [6.34, 7.85, 2.08], [4.71, 9.31, 7.62], [9.25, 7.47, 9.91], [2.03, 9.2, 9.75], [3.57, 1.69, 10.32], [4.32, 7.21, 9.57], [3.08, 6.39, 4.28], [8.99, 7.14, 1.67], [5.96, 1.09, 7.34], [5.99, 6.44, 4.76], [10.61, 5.51, 7.78], [2.03, 0.15, 0.89], [4.99, 3.93, 5.77], [2.61, 3.77, 4.07], [1.23, 0.5, 3.49], [7.78, 3.68, 7.03], [1.04, 5.19, 5.57], [6.71, 6.3, 7.25], [7.6, 10.83, 4.35], [9.44, 7.85, 6.85], [5.34, 4.68, 2.73], [8.66, 5.38, 4.96], [7.22, 9.06, 7.03], [6.0, 0.64, 9.97], [3.92, 7.12, 1.27], [4.12, 4.19, 0.17], [7.14, 3.06, 4.42], [8.23, 2.54, 9.41], [8.39, 8.39, 4.1], [1.81, 1.81, 6.0]], "Si": [[7.46, 3.8, 8.65], [1.13, 5.92, 0.35]], "Sn": [[9.4, 1.24, 8.24], [3.18, 8.3, 8.37], [4.11, 10.36, 3.98], [9.34, 6.75, 3.58], [4.78, 0.72, 0.74], [1.48, 5.53, 3.53], [1.54, 10.8, 6.67], [6.0, 4.16, 0.94], [1.62, 0.41, 9.79], [1.06, 9.36, 3.9], [6.85, 1.39, 5.55], [1.22, 2.32, 4.23], [6.4, 10.2, 8.51], [2.55, 3.04, 0.87], [6.78, 4.89, 5.66], [8.7, 5.8, 0.19], [7.04, 9.48, 2.97], [0.19, 0.71, 1.71], [8.09, 7.37, 8.26], [5.55, 7.82, 0.22]]}}, "density": {"method": "The volume that VASP's r²SCAN+rVV10 gave after the learned potential's quench.", "known_error": "It was 4% from the measured density (root mean square) in 45 oxide glasses and dense films.", "g_per_cm3": 6.6}, "thermal_conductivity": {"method": "Calculated by the harmonic theory of Allen and Feldman, in r²SCAN+rVV10 without spin, by our plane-wave PAW DFT code. That relaxed the cell's atoms again at its volume, to 0.003 eV/Å, and found its force constants by perturbation theory, at 500 eV and Γ. They were interpolated to 4×4×4 wavevectors, with the long-ranged forces of the Born charges. A mode's diffusivity sums its couplings to the others by the heat flux, and we gave that sum's delta function a Gaussian's standard deviation of 1.1 meV, which is four spacings of the lower half of the modes. The modes have Bose–Einstein statistics, and the structure is frozen at every temperature. Anharmonicity, the long free paths of sound waves, any electrons' heat and a film's interfaces are left out.", "known_error": "It usually reads low, and it failed its check on films. For about 55 bulk oxide glasses at room temperature, it gave a median 0.8 of the measured value, and 0.65 to 1.1 for eight in ten. About a quarter of those were measured as diffusivities, which we multiplied by our own heat capacities. For 19 oxide and nitride films the median was 0.8 too, but that range was 0.5 to 1.6, and it predicted the changes between one laboratory's films no better than assuming none. In–Zn and In–Ga–Zn oxides read 0.45 to 0.75, and no oxide of Hf or Zr could be checked. Other temperatures are nearly unchecked, and the cold values can be much lower still, as Si₃N₄'s was at 100 K.", "at_300_k_w_per_m_k": 0.802, "along_x_y_and_z_at_300_k_w_per_m_k": [0.759, 0.769, 0.877], "by_temperature_w_per_m_k": {"100 K": 0.43, "150 K": 0.578, "200 K": 0.68, "250 K": 0.752, "300 K": 0.802, "400 K": 0.863, "500 K": 0.897, "600 K": 0.917}}, "dielectric_response": {"method": "Perturbation theory in r²SCAN+rVV10 by our DFT code, on a shifted 2×2×2 mesh, with the ions' part from the harmonic modes at Γ. One soft mode can dominate that part in a cell.", "known_error": "These weren't themselves checked against measurements. In 356 oxide cells both constants were a median 2% above those of a method in VASP, whose static constant erred by about 25% against measured oxides. That one was 1.6 to 1.8 times too high for five of nine films with much La or Zr, and only 0.4 to 0.6 of the four highest measured constants, those of Nb₂O₅, SrTa₂O₆, LaLuO₃ and a bismuth borate.", "electronic_dielectric_constant": 4.28, "static_dielectric_constant": 14.2, "mean_born_charges_e": {"In": 3.38, "O": -2.09, "Si": 3.36, "Sn": 4.08}}, "run_times": ["r²SCAN+rVV10 relaxation, perturbation theory with a field and Allen–Feldman sums in our DFT code (101 atoms): 691 s on 16 vCPUs (AMD EPYC)."]}